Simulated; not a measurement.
{"formula": "VGeSb", "space_group": "P4/nmm", "property": "plasma frequency and Fermi velocity", "method": {"name": "r²SCAN", "program": "The DFT code and BoltzTraP2 26.3.1", "known_error": "In our tests on 28 metals, its plasma frequencies missed the measured ones by 13% in the median and were mostly too high, most of all in the magnets Fe and FeSn, at 1.7 and 2.6 times the measured."}, "notes": ["BoltzTraP2 interpolated the bands from 455 irreducible k-points. The sums over the Fermi surface are at 300 K, without spin–orbit coupling. The plasma frequency is Drude's, unscreened. All electrons are taken to have one mean free path λ, which isn't calculated. Correlations that make electrons heavier are left out."], "values": {"plasma_frequency_eV": 1.69, "rms_fermi_velocity_1e5_m_per_s": 2.75, "resistivity_times_mean_free_path_1e-16_ohm_m2": 54.4, "lowest_plasma_frequency_eV": 1.52, "highest_plasma_frequency_eV": 1.77, "resistivity_times_mean_free_path_along_best_axis_1e-16_ohm_m2": 47.2, "resistivity_times_mean_free_path_along_worst_axis_1e-16_ohm_m2": 78.5}, "structure": {"origin_choice": 2, "cell": {"a": 3.633, "c": 7.859}, "sites": [["V", "2c", 0.25, 0.25, 0.2437], ["Ge", "2a", 0.75, 0.25, 0], ["Sb", "2c", 0.25, 0.25, 0.6182]], "relaxed_in": "r²SCAN", "starting_structure": "a calculated one from the Alexandria database"}, "ground_state": {"method": "r²SCAN", "program": "dft", "energy_above_hull_meV_per_atom": 60, "magnetic_order": "none"}, "notes_on_the_results": {"notes": ["The plasma frequency is 1.77 eV in the ab plane and 1.52 along c, with a root mean square of 1.69. On their own k-mesh, these sums have 0.25 states per eV and atom at the Fermi level.", "The resistivity times λ is 47.2 × 10⁻¹⁶ Ω m² in the ab plane and 78.5 along c, with a harmonic mean of 54.4."]}, "run_times": {"this_property": ["r²SCAN single point with band energies, 4 runs (6 atoms, 432 k-points): from 10 s (bands at 75 k-points) to 21 s (bands at 320 k-points) on 4 vCPUs (AMD EPYC), summing to 64 s.", "r²SCAN single point with band energies (6 atoms, 432 k-points, bands at 455 k-points): 7 s on 16 vCPUs (AMD EPYC).", "BoltzTraP2, band interpolation and Boltzmann transport, 3 runs (6 atoms, 5 bands): from 2 s (75 irreducible k-points) to 3 s (455 irreducible k-points) on 4 vCPUs (AMD EPYC), summing to 8 s.", "Together these used 6.7 vCPU-minutes."]}}